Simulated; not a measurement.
{"formula": "InNb3O9", "space_group": "P2_1", "property": "band gap under pressure", "method": {"name": "r²SCAN, from cells of slightly less and more volume with the shape and atoms relaxed, at 0 K", "program": "dft", "known_error": "In our tests of r²SCAN on nine mostly stiff crystals without moments, the gap's dE/d ln V was on average 1.0 eV from the measured one and its dE/dP 7 meV per GPa, though a soft crystal's error per GPa can be many times that."}, "notes": ["The remaining notes are on the crystal's structure and ground state.", "In a wide-gap oxide of Ti, V, Nb, Ta, Mo or W, the gap in r²SCAN is typically 0 to 15% below the measured edge of absorption, by our tests."], "caution": "Some of these results are doubtful; see the notes after them.", "structure": {"cell": {"a": 5.095, "b": 7.496, "c": 8.265, "beta": 91.67}, "sites": [["In", "2a", 0.0255, 0, 0.4447], ["Nb", "2a", 0.0096, 0.1989, 0], ["Nb", "2a", 0.4703, 0.7595, 0.6941], ["Nb", "2a", 0.482, 0.243, 0.7011], ["O", "2a", 0.1183, 0.9743, 0.9759], ["O", "2a", 0.1535, 0.6569, 0.7815], ["O", "2a", 0.1513, 0.2956, 0.7919], ["O", "2a", 0.248, 0.2903, 0.4734], ["O", "2a", 0.2661, 0.6808, 0.4715], ["O", "2a", 0.3224, 0.2919, 0.1246], ["O", "2a", 0.3306, 0.6679, 0.1184], ["O", "2a", 0.3201, 0.988, 0.6512], ["O", "2a", 0.3877, 0.9856, 0.3156]], "relaxed_in": "r²SCAN", "starting_structure": "a calculated one from the Alexandria database"}, "values": {"gap_slope_with_pressure_meV_per_GPa": null, "gap_slope_with_log_volume_eV": null, "least_direct_gap_slope_with_log_volume_eV": null, "hydrostatic_bulk_modulus_GPa": 92.2}, "ground_state": {"method": "r²SCAN", "program": "dft", "energy_above_hull_meV_per_atom": 58, "band_gap_eV": 3.28, "magnetic_order": "none"}, "notes_on_the_results": {"notes": ["With 2% less and more volume (steps of 0.02 in ln V), and the shape and atoms relaxed, the pressure changes by +2.12 and −1.57 GPa, which is a bulk modulus of 92.2 GPa. Each 1% of volume changes a by 0.24%, b by 0.34% and c by 0.41%, and the angles too.", "The r²SCAN gap changes by −19 meV when squeezed and by +49 meV when stretched. Those make no single slope. The squeezed side alone gives a dE/d ln V of 0.95 eV and the stretched side 2.47, and neither counts as a result.", "The least direct gap changes by −10 meV when squeezed and by +41 meV when stretched. Those make no single slope. The squeezed side alone gives a dE/d ln V of 0.52 eV and the stretched side 2.03, and neither counts as a result."]}, "run_times": {"this_property": ["r²SCAN relaxation in a fixed cell, 9 runs (26 atoms, 128 k-points): from 49 s (4 steps) to 1.9 min (7 steps) on 16 vCPUs (AMD EPYC), summing to 13 min.", "r²SCAN single point with band energies, 3 runs (26 atoms, 36 k-points): from 20 s (bands at 55 k-points) to 22 s (bands at 56 k-points) on 16 vCPUs (AMD EPYC), summing to 62 s.", "Together these used 3.7 vCPU-hours."]}}